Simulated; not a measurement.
{"formula": "HoPtF7", "space_group": "P2_1/c", "property": "band gap", "method": {"name": "HSE06, without phonons or spin–orbit coupling, but for the values that name the coupling", "program": "our DFT code", "known_error": "We have no test on such crystals, and in our tests on nine compounds of Pd, Pt or Ir without moments, none an oxide, fluoride or chloride, HSE06 missed the measured gap by 0.3 eV on average, either way."}, "notes": ["If this gap lies between the filled and the empty d levels of Pt, excitations within that shell can absorb light far below it.", "Real 4f levels can lie within the gap, and absorb light below it.", "Coordinates of k are in the reciprocal axes of the conventional cell.", "The remaining notes are on the crystal's structure and ground state.", "Ho is calculated as trivalent, with its 4f electrons held in the core, so their moment and levels are left out. Its PAW file is pslibrary's, regenerated with an added f projector that was set by agreement with VASP.", "The ground state's values with spin–orbit coupling are our DFT code's without it, plus the changes that VASP finds in r²SCAN, since our DFT code can't add it with our PAW files that hold 4f electrons in the core."], "caution": "The crystal's structure or ground state is in some doubt; see the notes after the results.", "values": {"band_gap_eV": 4.62, "gap_type": "direct", "valence_top_at": "Γ", "conduction_bottom_at": "Γ", "least_direct_gap_eV": 4.62, "band_gap_with_spin_orbit_eV": 4.43, "least_direct_gap_with_spin_orbit_eV": 4.43}, "structure": {"cell": {"a": 8.734, "b": 5.421, "c": 11.801, "beta": 117.66}, "sites": [["Ho", "4e", 0.1863, 0.239, 0.2641], ["Pt", "4e", 0.2716, 0.742, 0.0424], ["F", "4e", 0.0218, 0.746, 0.949], ["F", "4e", 0.0337, 0.5933, 0.7316], ["F", "4e", 0.2551, 0.5537, 0.1759], ["F", "4e", 0.2749, 0.0629, 0.4572], ["F", "4e", 0.276, 0.0385, 0.1354], ["F", "4e", 0.294, 0.5634, 0.4132], ["F", "4e", 0.4787, 0.2257, 0.3601]], "relaxed_in": "r²SCAN", "starting_structure": "a calculated one from the Materials Project"}, "ground_state": {"method": "r²SCAN", "program": "our DFT code", "energy_above_hull_meV_per_atom": 0, "band_gap_eV": 2.93, "band_gap_with_spin_orbit_eV": 2.74, "magnetic_order_without_4f_moments": "none"}, "notes_on_the_results": {"notes": ["The valence bands are as high at a point near k = (0.49, 0.38, 0.02), to within 0.01 eV.", "The gap with spin–orbit coupling is HSE06's, less the 0.19 eV that the coupling takes from the gap in VASP's r²SCAN on this structure. That is only an estimate, and may be too wide, since VASP's band edges weren't searched for. The least direct gap with it is estimated in the same way. The coupling can't be added in our DFT code, since our PAW files with 4f electrons in the core are only scalar-relativistic.", "The remaining notes are on the crystal's structure and ground state.", "The ground state's band edges weren't searched for again with spin–orbit coupling, so its gap with that may be too wide."]}, "run_times": {"this_property": ["Our DFT code, HSE06 single point with band energies (36 atoms, 30 k-points, bands at 9 k-points): 6.0 min on 32 vCPUs (AMD EPYC)."]}}